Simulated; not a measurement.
{"formula": "NaBaMoF6", "space_group": "P312", "property": "magnetic ground state among collinear orders", "method": {"name": "r²SCAN+U (U = 2.7 eV on Mo)", "program": "dft", "known_error": "On oxides and halides with a U in our tests, it told rightly whether a magnet has a net moment or is an antiferromagnet in 158 of 184, missed measured ordered moments by 0.3 μB on average, and gave an order to 10 of 11 that really have none. Its competing phases and elements may have used any of our builds. Put on one zero, their energies agreed within 0.13 meV per atom in nine of ten, but about one magnetic run in fifty ended in another state."}, "notes": ["The moments are spins alone, and a site's is that within a sphere whose radius is about 0.4 of its atom's shortest bond. That holds only a third to three quarters of a 4d or 5d ion's spin.", "The gap in r²SCAN+U may be too narrow, but a U on Mo or W can also open a gap in a crystal that is really a metal."], "caution": "Some of these results are doubtful; see the notes after them.", "structure": {"cell": {"a": 5.726, "c": 5.5}, "sites": [["Na", "1a", 0, 0, 0], ["Ba", "1d", "1/3", "2/3", 0.5], ["Mo", "1e", "2/3", "1/3", 0], ["F", "6l", 0.3609, 0.0409, 0.7893]], "relaxed_in": "r²SCAN+U (U = 2.7 eV on Mo)", "starting_structure": "a calculated one from the Alexandria database"}, "values": {"magnetic_order": "ferromagnetic", "kind_of_order_is_decided_in_this_method": false, "net_moment_μB_per_formula_unit": 3.0, "magnetisation_T": 0.22, "site_moments_μB": {"Mo": 1.76, "F": 0.03}, "list_of_orders": [{"order": "parallel spins", "energy_meV_per_magnetic_atom": 0}, {"order": "spins opposed in all of the Mo–Mo pairs at 5.50 Å and none at 5.73 Å", "energy_meV_per_magnetic_atom": 0.1}, {"order": "spins opposed in none of the Mo–Mo pairs at 5.50 Å and 2/3 at 5.73 Å", "energy_meV_per_magnetic_atom": 0.1}, {"order": "spins opposed in all of the Mo–Mo pairs at 5.50 Å and 2/3 at 5.73 Å", "energy_meV_per_magnetic_atom": 0.1}]}, "ground_state": {"method": "r²SCAN+U", "program": "dft", "energy_above_hull_meV_per_atom": 8}, "notes_on_the_results": {"notes": ["By their coarse meshes of k-points, the list's energies can be several meV off.", "The lowest orders that were compared lie within 1 meV per magnetic atom of each other, so in this method the crystal would order only below about 10 K, if at all, unless other pairs of spins couple more strongly.", "The magnetic order is undecided, since the lowest states are too close to rank with confidence. One of them has opposed spins and no net moment, and the values are for another.", "This is the lowest state found from five collinear starts. The list's distances and energies, per Mo, are from rougher runs with fewer k-points, on the structure relaxed from parallel spins. With the full k-points, and relaxed only where that promised a gain, the best other state lies 0.1 meV per Mo higher. The gap depends on the order: in r²SCAN+U and on the same k-points, another state, with opposed spins and no net moment, has a gap that is 0.14 eV wider. The list leaves out the state without moments, which lies at +3226."]}}